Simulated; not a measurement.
{"formula": "Sc3S4", "space_group": "C2/m", "property": "electron–phonon coupling and superconductivity", "method": {"name": "Harmonic phonons and their coupling to the electrons by linear response in r²SCAN, without spin–orbit coupling, and then the isotropic Eliashberg equations, with an assumed μ* of 0.13, the conventional value (arXiv:cond-mat/9604124), which we take at the phonons' root mean square energy", "program": "dft", "known_error": "In our tests on 39 superconductors it gave 0.3 to 5.5 times the measured transition temperature, and typically 1.3 times, on 20 its λ was typically 1.5 times the value inferred from experiment, and a few metals that hardly superconduct, or don't, got transitions of up to 12 K."}, "notes": ["The mesh of phonons stands for a supercell 11 Å wide. The electrons' smearing of 0.4 eV, with which the phonons were calculated, can hide a weak charge-density wave. For the sums over the Fermi surface, the phonons and their coupling were interpolated onto a much denser mesh.", "The anisotropic transition temperature is from equations that let the gap vary over the Fermi surface, and follow the density of states away from the Fermi level.", "A transition temperature of zero means that none was found down to 0.1 K."], "caution": "Some of these results are doubtful; see the notes after them.", "values": {"electron_phonon_coupling_lambda": 0.27, "lambda_by_the_element_that_moves": {"Sc": 0.13, "S": 0.13}, "three_lowest_branches_share_of_lambda_percent": 13, "most_strongly_coupled_share_of_the_zone_that_gives_half_of_lambda_percent": 36, "superconducting_temperature_K": 0.0, "superconducting_temperature_at_other_mu_star_K": {"0.10": 0, "0.16": 0}, "superconducting_temperature_anisotropic_K": 0.16, "sommerfeld_coefficient_with_phonon_enhancement_mJ_per_K2_per_mol_of_formula_units": 6.4, "states_of_both_spins_at_fermi_level_per_eV_per_atom": 0.31, "plasma_energy_eV": 3.2, "root_mean_square_fermi_speed_1e6_m_per_s": 0.51, "coupling_weighted_logarithmic_mean_phonon_energy_meV": 25, "coupling_weighted_root_mean_square_phonon_energy_meV": 28, "lambda_times_mean_square_phonon_energy_meV2": 210, "phonon_energy_below_which_half_of_lambda_lies_meV": 24, "highest_phonon_energy_meV": 44}, "structure": {"cell": {"a": 12.216, "b": 3.68, "c": 6.402, "beta": 101.36}, "sites": [["Sc", "2a", 0, 0, 0], ["Sc", "4i", 0.245, 0, 0.742], ["S", "4i", 0.1302, 0, 0.3652], ["S", "4i", 0.3754, 0, 0.1214]], "relaxed_in": "r²SCAN", "starting_structure": "a guess, made by putting other elements into another crystal's structure, and relaxing or resizing it with learned potentials"}, "ground_state": {"method": "r²SCAN", "program": "dft", "energy_above_hull_meV_per_atom": 0, "magnetic_order": "none"}, "notes_on_the_results": {"notes": ["With an eighth of the points on the mesh for the Fermi surface, λ comes out within 1%. The full mesh's density of states is within 3% of the converged one. The phonons' own mesh wasn't refined. The phonons were calculated directly at none of the wavevectors that would double the primitive cell, so an instability there could be missed.", "A run warned that the anisotropic equations gave gaps of both signs. An assumed μ* can then stand for too little repulsion, so their transition temperature may be too high."]}, "run_times": {"this_property": ["r²SCAN single point (7 atoms, 72 k-points): 7 s on 4 vCPUs (Intel Xeon).", "r²SCAN single point (7 atoms, 640 k-points): 7 s on 16 vCPUs (Intel Xeon).", "r²SCAN relaxation (7 atoms, 270 k-points, 3 steps): 5 s on 16 vCPUs (AMD EPYC).", "r²SCAN DFPT electron–phonon coupling with its ground state, Boltzmann resistivity and Eliashberg equations (7 atoms, 243 k-points, 9-point q-mesh, 4,608-point fine k- and q-mesh): 61 min on 60 vCPUs (Intel Xeon).", "Together these used 61 vCPU-hours."]}}